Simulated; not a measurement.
{"formula": "V4WMn", "space_group": "P2/m", "property": "plasma frequency and Fermi velocity", "method": {"name": "r²SCAN", "program": "The DFT code and BoltzTraP2 26.3.1", "known_error": "In our tests on 28 metals, its plasma frequencies missed the measured ones by 13% in the median and were mostly too high, most of all in the magnets Fe and FeSn, at 1.7 and 2.6 times the measured."}, "notes": ["The sums over the Fermi surface are at 300 K, without spin–orbit coupling. The plasma frequency is Drude's, unscreened. All electrons are taken to have one mean free path λ, which isn't calculated. Correlations that make electrons heavier are left out.", "These are the figures of the magnetic order that is given, and can change much with that order.", "The remaining notes are on the crystal's structure and ground state.", "r²SCAN can give a metal moments that are too large, or that the real one lacks, and can choose the wrong order."], "caution": "Some of these results are doubtful; see the notes after them.", "values": {"plasma_frequency_eV": 3.9, "rms_fermi_velocity_1e5_m_per_s": 3.1, "resistivity_times_mean_free_path_1e-16_ohm_m2": 11.1, "lowest_plasma_frequency_eV": 3.57, "highest_plasma_frequency_eV": 4.39, "resistivity_times_mean_free_path_along_best_axis_1e-16_ohm_m2": 9.16, "resistivity_times_mean_free_path_along_worst_axis_1e-16_ohm_m2": 13.0}, "structure": {"cell": {"a": 2.656, "b": 4.169, "c": 7.369, "beta": 89.26}, "sites": [["V", "2m", 0.3351, 0, 0.3387], ["V", "2n", 0.3322, 0.5, 0.8284], ["W", "1a", 0, 0, 0], ["Mn", "1f", 0, 0.5, 0.5]], "relaxed_in": "r²SCAN", "starting_structure": "a calculated one from the Alexandria database"}, "ground_state": {"method": "r²SCAN", "program": "dft", "energy_above_hull_meV_per_atom": 44, "magnetic_order": "antiferromagnetic"}, "notes_on_the_results": {"notes": ["The plasma frequency is 4.39 eV at 10° from a, 3.70 along b and 3.57 at 10° from the normal to the ab plane, with a root mean square of 3.90. On their own k-mesh, these sums have 0.82 states per eV and atom at the Fermi level.", "The resistivity times λ is 9.16 × 10⁻¹⁶ Ω m² at 11° from a, 11.8 along b and 13.0 at 11° from the normal to the ab plane, with a harmonic mean of 11.1.", "A check of the slopes at some points suggests that the interpolation makes the plasma frequency about 4% too low."]}, "run_times": {"this_property": ["r²SCAN single point with band energies, 53 runs (12 atoms, 560 k-points, spin-polarised): from 33 s (bands at 144 k-points) to 70 s (bands at 577 k-points) on 16 vCPUs (AMD EPYC), summing to 48 min.", "BoltzTraP2, band interpolation and Boltzmann transport, 4 runs (12 atoms, 20 bands): from 7 s (144 irreducible k-points) to 38 s (2,585 irreducible k-points) on 4 vCPUs (AMD EPYC), summing to 60 s.", "BoltzTraP2, band interpolation and Boltzmann transport, 2 runs (12 atoms, 20 bands): 5.4 min (7,310 irreducible k-points) and 11 min (15,016 irreducible k-points) on 32 vCPUs (AMD EPYC).", "Together these used 22 vCPU-hours."]}}